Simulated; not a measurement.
{"material": "amorphous SiO₂/largely crystalline HfO₂ with an oxide layer of 50% Eu and 50% Lu, at 10.9×10¹⁴ cations/cm²", "family": "thinner and thicker dipole layers between amorphous silica and largely crystalline hafnia", "design": {"dopant": "Eu", "codopant": "Lu", "share": 50, "cations": 12}, "added_cations_1e14_per_cm2": {"Eu": 5.44, "Lu": 5.44}, "method": "Learned potentials made this structure. NEP89 quenched the two films, and PET-MAD relaxed them, and then, with every mass set to 25 u, melted the middle of the stack at 5000 K, held it at 3200 K for 4.5 ps, cooled it to 1400 K in 9 ps and then to 100 K, and relaxed it. r²SCAN in VASP at 420 eV (PAW, Γ point, dipole correction) then relaxed it for up to 12 steps, towards 0.12 eV/Å. Atoms tagged 0 stayed where the potentials put them, and those tagged 2 moved as one body. A threshold shift is the vacuum step of a blank, which is the same stack with a layer of HfO₂, less this stack's. The learned potential is poor for open 4f shells, so it melted Y in place of Eu, and only the DFT relaxation tells the two apart. There Eu is trivalent, with its 4f electrons held in the core, so their levels are left out of the gap. Our DFT code has no PAW file of Eu, Gd or Yb with 4f in the core, so VASP calculated these cells. The undoped ones are our DFT code's. The blank's layer has as many cations as this one. What HSE06 adds to the blank is taken from a blank with eight. No cell was tested for whether bonds still join the silica to the hafnia.", "check_against_measurements": "At this dose the method failed its check. With La, Al and Y, mean shifts from the blank were 0.37 V off, where predicting no shift gives 0.29, though the three came out in the measured order. From the stack with no layer, which wasn't the check's zero, they were 0.20 V off. The measured values were interpolated or scaled from other doses, and the other elements and quantities are unchecked at this one. No measured shift was compared for Eu. No measured shift was compared for Lu.", "limits": "There is no silicon channel, gate metal or fixed charge, and the layer was put at the interface by hand. The potentials have no explicit long-range electrostatics. PET-MAD's energies favour large dipoles more than r²SCAN's do, so it probably exaggerates differences between layers. The slab's free faces can set its gap. The melt's height is fixed by an assumed volume for each oxide, which the added thickness mostly repeats.", "note": "This is one small glass. Its step scatters from glass to glass by 0.6 to 1.2 V, depending on the layer, so only the mean of many is a prediction. A state's shares are of its weight inside VASP's PAW spheres, and another division would give other shares.", "zero_of_the_shifts": "The blank only adds HfO₂ to HfO₂, which should shift nothing, yet its vacuum step lies 0.41 ± 0.05 V from that of the stack with no layer, for an unknown cause. So the zero of these shifts is unsure by about that much, and those from the blank were mostly more negative than the measured ones.", "threshold_shift_of_all_cells_V": {"mean": -0.545, "standard_error": 0.083, "cells": 128, "mean_from_the_stack_with_no_layer": -0.135}, "r2SCAN": {"vacuum_step_hafnia_less_silica_eV": -0.05, "slab_gap_eV": 3.416, "highest_filled_state_shares": {"O": 0.84, "Si": 0.0, "Hf": 0.0, "Eu": 0.08, "Lu": 0.07}, "lowest_empty_state_shares": {"O": 0.49, "Si": 0.49, "Hf": 0.0, "Eu": 0.02, "Lu": 0.01}, "threshold_shift_V": -2.272, "largest_force_left_eV_per_angstrom": 0.128, "dopants": {"Eu": {"effective_coordination_number": 5.6, "oxygen_bond_angstrom": 2.32, "share_of_its_oxygens_on_Si": 0.32, "share_of_its_oxygens_on_Hf": 0.46}, "Lu": {"effective_coordination_number": 5.35, "oxygen_bond_angstrom": 2.184, "share_of_its_oxygens_on_Si": 0.31, "share_of_its_oxygens_on_Hf": 0.46}}, "Si_O_Si_bridges": 42, "oxygens_on_one_Si": 11, "O_O_bonds": 0}, "structure_from_the_learned_potentials": {"cell_angstrom": [10.5, 10.5, 31.0], "elements": "O O O O O Si Si O Si Si Si Si O O O O O O Si O O O Si O Si Si O Si Si O O O O O O Si O O O O Si O O O O Si Si Si O O O Si Si Si O O O O O O O Si O O O Si O O Si Si O O Hf Hf O Hf Hf O Hf O O O O O Hf O O O O Hf O O Hf Hf Hf Hf Hf O Hf O O Hf Hf O O O O O O O O Hf O O Hf O Hf O O O O O Hf O O Hf O O O O O Hf O O O O Hf O Hf O O O Hf O Eu O O O O O O O Lu Lu Eu Lu O O Lu Eu O Eu Eu Eu Lu Lu O O O O O O O O", "tags": "111000101010110100111100010011000101110011101011010100111101110001110000212121122211121111122121111122212111222222222221211111122122211121121222111111111111111111111111111111", "positions_angstrom": [[8.261, 0.14, 10.633], [2.371, 6.072, 10.645], [0.384, 8.785, 12.727], [3.056, 2.138, 5.489], [9.836, 2.84, 7.782], [6.588, 8.017, 8.739], [0.158, 3.433, 12.453], [6.633, 6.939, 7.535], [3.111, 7.402, 10.126], [5.746, 5.693, 7.047], [4.649, 1.573, 11.07], [9.728, 3.36, 6.228], [10.062, 8.967, 10.013], [4.514, 9.684, 13.723], [7.892, 8.933, 8.584], [3.231, 0.905, 10.614], [4.562, 0.267, 6.657], [6.863, 2.815, 7.722], [7.837, 2.629, 13.21], [1.22, 2.315, 12.809], [6.721, 8.995, 12.116], [6.633, 7.272, 10.148], [1.737, 2.535, 6.323], [1.404, 1.349, 7.399], [3.181, 6.99, 6.902], [0.837, 5.571, 10.34], [0.522, 5.616, 8.731], [4.098, 9.515, 7.523], [0.382, 8.338, 11.228], [6.092, 6.493, 12.605], [2.936, 9.624, 8.675], [5.341, 8.984, 8.412], [10.031, 4.957, 6.353], [1.971, 8.745, 10.587], [1.696, 6.51, 6.501], [2.22, 10.446, 9.866], [4.357, 7.836, 11.043], [7.233, 1.143, 12.8], [3.284, 7.019, 8.537], [5.412, 4.876, 8.408], [4.366, 0.794, 14.035], [0.889, 0.871, 9.715], [5.711, 0.401, 10.768], [1.871, 3.975, 7.091], [6.887, 3.935, 12.887], [6.883, 3.196, 6.127], [6.837, 5.418, 13.601], [6.197, 5.592, 16.47], [3.531, 8.483, 6.4], [7.494, 4.717, 16.887], [0.426, 2.668, 5.367], [5.929, 7.674, 11.553], [5.512, 3.273, 8.522], [0.095, 1.511, 8.355], [0.032, 6.742, 11.159], [8.133, 2.633, 14.799], [0.492, 4.164, 10.992], [0.182, 4.46, 13.73], [6.562, 4.777, 5.998], [9.105, 7.202, 18.008], [8.306, 5.915, 14.086], [8.898, 9.87, 9.381], [9.449, 0.382, 8.257], [4.343, 6.039, 6.322], [8.344, 2.953, 5.52], [7.01, 0.042, 11.645], [5.178, 2.802, 10.081], [9.153, 2.822, 12.28], [0.892, 5.282, 7.193], [4.426, 1.811, 6.28], [4.299, 2.592, 7.703], [5.72, 2.302, 5.432], [7.333, 1.877, 25.203], [0.114, 3.165, 21.463], [2.08, 0.734, 25.622], [0.43, 8.017, 21.438], [3.832, 1.884, 25.202], [5.588, 9.575, 21.9], [9.256, 0.324, 20.239], [2.077, 5.987, 25.63], [0.33, 3.137, 23.624], [9.08, 8.427, 25.572], [2.234, 6.922, 21.549], [2.009, 1.378, 18.057], [3.974, 3.002, 21.468], [5.585, 0.734, 25.626], [2.028, 3.967, 21.745], [0.46, 5.898, 15.986], [4.1, 4.317, 19.932], [7.348, 3.216, 21.532], [9.03, 9.619, 21.988], [0.328, 5.663, 23.816], [3.828, 7.137, 25.2], [2.031, 0.072, 19.642], [9.081, 9.795, 24.093], [5.636, 5.709, 20.353], [7.321, 8.341, 21.47], [5.571, 4.387, 22.027], [0.39, 2.55, 18.308], [5.645, 1.854, 18.112], [9.078, 5.985, 25.633], [0.329, 1.88, 25.203], [5.582, 9.798, 24.097], [5.816, 1.967, 21.266], [5.58, 5.99, 25.629], [2.078, 9.515, 21.89], [0.533, 6.622, 19.787], [3.44, 1.489, 20.329], [7.333, 0.412, 23.805], [5.58, 3.176, 25.577], [9.081, 3.172, 25.585], [2.079, 9.801, 24.094], [2.077, 8.428, 25.566], [0.329, 8.389, 23.613], [7.331, 7.134, 25.202], [0.329, 0.416, 23.807], [9.08, 4.544, 24.11], [7.34, 3.135, 23.624], [5.576, 8.43, 25.572], [7.512, 9.775, 19.841], [3.831, 8.389, 23.614], [4.844, 5.189, 17.278], [2.289, 5.646, 19.681], [1.887, 3.995, 18.601], [6.984, 7.14, 19.721], [3.706, 8.222, 18.048], [9.086, 4.391, 22.042], [7.335, 8.384, 23.616], [3.829, 5.662, 23.817], [10.072, 3.913, 19.672], [3.834, 0.415, 23.81], [5.58, 4.55, 24.108], [2.082, 3.175, 25.577], [3.761, 9.431, 19.869], [0.625, 1.501, 20.34], [7.213, 4.479, 19.992], [0.328, 7.136, 25.199], [9.049, 7.152, 21.419], [3.842, 8.222, 21.536], [9.079, 0.729, 25.623], [0.516, 8.515, 15.44], [7.332, 5.661, 23.816], [2.077, 4.548, 24.106], [3.832, 3.137, 23.62], [2.908, 5.808, 15.714], [2.214, 6.855, 13.918], [5.801, 5.318, 14.87], [4.516, 1.781, 12.679], [2.009, 9.198, 18.073], [5.35, 9.367, 17.815], [3.0, 3.645, 15.794], [3.705, 8.12, 15.986], [0.121, 6.845, 14.052], [0.522, 7.64, 17.359], [5.455, 0.39, 19.752], [5.66, 9.175, 15.594], [0.229, 9.429, 19.944], [2.83, 0.818, 14.619], [7.47, 8.472, 17.952], [9.274, 4.494, 15.645], [7.53, 9.938, 16.383], [7.246, 1.524, 16.626], [2.326, 9.012, 14.378], [3.828, 3.111, 17.798], [1.562, 2.491, 14.88], [8.954, 5.86, 19.679], [2.417, 6.543, 17.826], [0.02, 2.819, 16.384], [4.049, 6.927, 19.714], [5.46, 1.004, 15.223], [5.59, 7.041, 21.842], [8.857, 1.876, 21.451], [9.123, 1.322, 18.458], [6.43, 7.218, 16.525]]}, "structure_after_r2SCAN": {"cell_angstrom": [10.5, 10.5, 31.0], "elements": "O O O O O Si Si O Si Si Si Si O O O O O O Si O O O Si O Si Si O Si Si O O O O O O Si O O O O Si O O O O Si Si Si O O O Si Si Si O O O O O O O Si O O O Si O O Si Si O O Hf Hf O Hf Hf O Hf O O O O O Hf O O O O Hf O O Hf Hf Hf Hf Hf O Hf O O Hf Hf O O O O O O O O Hf O O Hf O Hf O O O O O Hf O O Hf O O O O O Hf O O O O Hf O Hf O O O Hf O Eu O O O O O O O Lu Lu Eu Lu O O Lu Eu O Eu Eu Eu Lu Lu O O O O O O O O", "tags": "111000101010110100111100010011000101110011101011010100111101110001110000212121122211121111122121111122212111222222222221211111122122211121121222111111111111111111111111111111", "positions_angstrom": [[8.321, 0.041, 10.669], [2.366, 6.074, 10.63], [0.208, 8.851, 12.62], [3.056, 2.138, 5.489], [9.836, 2.84, 7.782], [6.588, 8.017, 8.739], [0.033, 3.411, 12.339], [6.633, 6.939, 7.535], [3.091, 7.415, 10.12], [5.746, 5.693, 7.047], [4.672, 1.559, 11.025], [9.728, 3.36, 6.228], [10.122, 8.902, 9.851], [4.41, 9.711, 13.586], [7.892, 8.933, 8.584], [3.254, 0.902, 10.562], [4.562, 0.267, 6.657], [6.863, 2.815, 7.722], [7.74, 2.666, 13.077], [0.984, 2.195, 12.702], [6.698, 8.981, 12.115], [6.62, 7.271, 10.144], [1.737, 2.535, 6.323], [1.404, 1.349, 7.399], [3.181, 6.99, 6.902], [0.841, 5.558, 10.333], [0.522, 5.616, 8.731], [4.098, 9.515, 7.523], [0.344, 8.335, 11.155], [5.944, 6.468, 12.534], [2.936, 9.624, 8.675], [5.341, 8.984, 8.412], [10.031, 4.957, 6.353], [1.96, 8.754, 10.591], [1.696, 6.51, 6.501], [2.215, 10.447, 9.86], [4.338, 7.895, 10.99], [7.207, 1.141, 12.737], [3.284, 7.019, 8.537], [5.412, 4.876, 8.408], [4.279, 0.808, 13.947], [0.887, 0.88, 9.709], [5.748, 0.396, 10.702], [1.871, 3.975, 7.091], [6.695, 3.896, 12.743], [6.883, 3.196, 6.127], [6.672, 5.358, 13.49], [6.006, 5.567, 16.325], [3.531, 8.483, 6.4], [7.251, 4.646, 16.771], [0.426, 2.668, 5.367], [5.883, 7.688, 11.532], [5.512, 3.273, 8.522], [0.095, 1.511, 8.355], [0.016, 6.731, 11.133], [8.074, 2.701, 14.645], [0.496, 4.125, 10.907], [0.114, 4.457, 13.593], [6.562, 4.777, 5.998], [8.92, 7.027, 17.75], [8.152, 5.848, 13.936], [8.922, 9.843, 9.362], [9.449, 0.382, 8.257], [4.343, 6.039, 6.322], [8.344, 2.953, 5.52], [7.018, 0.011, 11.62], [5.197, 2.8, 10.064], [8.994, 2.932, 12.074], [0.892, 5.282, 7.193], [4.426, 1.811, 6.28], [4.299, 2.592, 7.703], [5.72, 2.302, 5.432], [7.116, 1.92, 24.939], [-0.112, 3.174, 21.218], [1.863, 0.776, 25.359], [0.242, 8.02, 21.213], [3.615, 1.927, 24.939], [5.388, 9.581, 21.66], [9.078, 0.315, 20.028], [1.86, 6.03, 25.367], [0.112, 3.18, 23.36], [8.863, 8.47, 25.308], [2.032, 6.948, 21.352], [1.835, 1.336, 17.843], [3.773, 3.004, 21.231], [5.367, 0.776, 25.362], [1.806, 4.011, 21.462], [0.392, 5.935, 15.797], [3.911, 4.307, 19.709], [7.132, 3.221, 21.297], [8.815, 9.663, 21.755], [0.11, 5.705, 23.552], [3.61, 7.18, 24.937], [1.836, 0.042, 19.442], [8.863, 9.838, 23.83], [5.44, 5.707, 20.118], [7.134, 8.335, 21.238], [5.36, 4.421, 21.78], [0.254, 2.522, 18.129], [5.56, 1.85, 17.944], [8.86, 6.028, 25.37], [0.112, 1.923, 24.94], [5.364, 9.841, 23.834], [5.587, 2.002, 21.071], [5.362, 6.032, 25.366], [1.86, 9.542, 21.635], [0.331, 6.599, 19.598], [3.224, 1.5, 20.097], [7.115, 0.455, 23.542], [5.362, 3.218, 25.314], [8.863, 3.215, 25.322], [1.862, 9.844, 23.83], [1.859, 8.471, 25.302], [0.112, 8.431, 23.35], [7.113, 7.177, 24.939], [0.112, 0.458, 23.544], [8.862, 4.587, 23.847], [7.122, 3.178, 23.361], [5.359, 8.472, 25.308], [7.38, 9.724, 19.598], [3.613, 8.432, 23.35], [4.65, 5.251, 17.16], [2.084, 5.612, 19.512], [1.691, 3.986, 18.405], [6.812, 7.116, 19.506], [3.509, 8.189, 17.872], [8.873, 4.418, 21.779], [7.117, 8.427, 23.352], [3.612, 5.704, 23.554], [9.869, 3.898, 19.43], [3.616, 0.458, 23.546], [5.362, 4.592, 23.844], [1.864, 3.218, 25.314], [3.544, 9.405, 19.656], [0.437, 1.49, 20.139], [7.01, 4.478, 19.77], [0.111, 7.179, 24.936], [8.855, 7.194, 21.197], [3.655, 8.206, 21.311], [8.861, 0.771, 25.36], [0.313, 8.48, 15.304], [7.114, 5.704, 23.553], [1.86, 4.591, 23.843], [3.614, 3.18, 23.357], [2.761, 5.809, 15.506], [2.03, 6.913, 13.684], [5.616, 5.236, 14.737], [4.497, 1.802, 12.613], [1.82, 9.179, 17.865], [5.206, 9.25, 17.66], [2.86, 3.614, 15.579], [3.559, 8.125, 15.82], [-0.021, 6.853, 13.896], [0.344, 7.602, 17.211], [5.294, 0.35, 19.554], [5.516, 9.173, 15.475], [0.026, 9.411, 19.706], [2.737, 0.875, 14.495], [7.327, 8.38, 17.755], [9.14, 4.565, 15.627], [7.39, 9.855, 16.228], [7.241, 1.513, 16.514], [2.138, 9.079, 14.258], [3.688, 3.058, 17.607], [1.403, 2.48, 14.738], [8.763, 5.827, 19.526], [2.224, 6.539, 17.665], [-0.121, 2.795, 16.223], [3.836, 6.904, 19.543], [5.354, 0.986, 15.141], [5.403, 7.058, 21.602], [8.638, 1.903, 21.177], [8.974, 1.31, 18.253], [6.293, 7.181, 16.294]]}, "run_times": ["melt and quench of 2 cells with the learned potential PET-MAD, 64 runs (174 atoms): 2,977 to 5,186 s each on 4 vCPUs (AMD EPYC, Intel Xeon).", "r²SCAN relaxation in VASP, 128 runs (174 atoms): 2,202 to 7,858 s each on 16 vCPUs (AMD EPYC, Intel Xeon).", "HSE06 single point in VASP, 4 runs (174 atoms): 1,638 to 2,605 s each on 16 vCPUs (AMD EPYC, Intel Xeon)."]}